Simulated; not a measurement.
{"formula": "C7H12CuN5S3", "space_group": "P2_1/m", "property": "spin–orbit splittings at the band edges", "method": {"name": "r²SCAN with spin–orbit coupling", "program": "dft", "known_error": "In our tests on 11 semiconductors with no atom heavier than tellurium, r²SCAN's split-off energies were typically 5% under the measured ones (in Carrier and Wei, arXiv:cond-mat/0403409), while its gaps are usually too narrow, and its spin splittings have had only one test against measurement (Sakano et al., arXiv:1205.3005)."}, "notes": ["The bands, and so the gap, were made self-consistent with spin–orbit coupling, with no atom moved.", "The crystal has an inversion, which with time reversal keeps every level twofold, so no band's spins are split.", "Coordinates of k are in the reciprocal axes of the conventional cell.", "The remaining notes are on the crystal's structure and ground state.", "r²SCAN+rVV10 puts Cu's and Ag's filled d levels too high, so such a compound's gap is typically 0.6 to 1.1 eV too narrow, and can close."], "values": {"r²SCAN_gap_without_the_coupling_eV": 3.32, "r²SCAN_gap_with_the_coupling_eV": 3.3, "valence_top_at": "near k = (0.42, 0, 0)", "conduction_bottom_at": "zone-boundary point k = (0, 0, 0.5)", "valence_spin_splitting_meV": 0, "valence_spin_splitting_coefficient_α_eV_Å": 0, "conduction_spin_splitting_meV": 0, "conduction_spin_splitting_coefficient_α_eV_Å": 0}, "structure": {"cell": {"a": 5.918, "b": 14.506, "c": 6.945, "beta": 101.44}, "sites": [["Cu", "2e", 0.1602, 0.25, 0.2601], ["C", "2e", 0.6909, 0.25, 0.005], ["C", "4f", 0.0204, 0.1128, 0.7411], ["C", "4f", 0.1412, 0.0336, 0.2771], ["C", "4f", 0.2126, 0.0402, 0.7943], ["N", "2e", 0.8361, 0.25, 0.1504], ["N", "4f", 0.0821, 0.5451, 0.8004], ["N", "4f", 0.1847, 0.5553, 0.317], ["H", "4f", 0.0059, 0.1562, 0.8666], ["H", "4f", 0.0456, 0.1569, 0.6197], ["H", "4f", 0.1535, 0.609, 0.8122], ["H", "4f", 0.3246, 0.0545, 0.9356], ["H", "4f", 0.3172, 0.0352, 0.6819], ["H", "4f", 0.3435, 0.5806, 0.3733], ["S", "2e", 0.5021, 0.25, 0.8033], ["S", "4f", 0.3452, 0.119, 0.3185]], "relaxed_in": "r²SCAN+rVV10", "starting_structure": "a measured one from the Crystallography Open Database"}, "ground_state": {"method": "r²SCAN+rVV10", "program": "dft", "energy_above_hull_meV_per_atom": 140, "magnetic_order": "none"}, "notes_on_the_results": {"notes": ["Without the coupling, neither edge is a threefold level that lies clear of the other bands, so no split-off energy is given."]}, "run_times": {"this_property": ["r²SCAN single point, 2 runs (56 atoms): 11 s (80 k-points) and 16 s (18 k-points) on 16 vCPUs.", "r²SCAN single point with band energies, 4 runs (56 atoms, 18 k-points): from 6 s (bands at 10 k-points) to 38 s (bands at 58 k-points) on 16 vCPUs, summing to 1.7 min.", "r²SCAN+SOC single point with band energies (56 atoms, 18 k-points, with a search for the band edges over many further k-points): 43 s on 16 vCPUs (Intel Xeon).", "Together these used 46 vCPU-minutes."]}}